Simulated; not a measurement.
{"formula": "SrCu2Ge2", "space_group": "P4/nmm", "property": "electric field gradients and quadrupole couplings", "method": {"name": "r²SCAN", "program": "dft", "known_error": "In our tests on 74 crystals, 83 quadrupole couplings of various elements lay typically 10% from the measured ones, and within 25% four times in five, though small ones can be far off."}, "notes": ["The gradients are for atoms at rest. Vzz is the tensor's principal value of largest size. A coupling is the size of eQVzz/h, for the isotope's tabulated quadrupole moment Q (Stone, IAEA, INDC(NDS)-0833, 2021). A site's number counts its element's sites in the structure's order."], "caution": "Some of these results are doubtful; see the notes after them.", "structure": {"origin_choice": 2, "cell": {"a": 4.251, "c": 10.188}, "sites": [["Sr", "2c", 0.25, 0.25, 0.2461], ["Cu", "2a", 0.75, 0.25, 0], ["Cu", "2c", 0.25, 0.25, 0.6296], ["Ge", "2b", 0.75, 0.25, 0.5], ["Ge", "2c", 0.25, 0.25, 0.8751]], "relaxed_in": "r²SCAN", "starting_structure": "a calculated one from the Alexandria database"}, "values": {"sites": {"Sr": {"Vzz_1e21_V_per_m2": 2.01, "asymmetry": 0.0, "isotope": "87Sr", "quadrupole_coupling_size_MHz": 14.9, "highest_NQR_line_MHz": 2.48}, "Cu1": {"Vzz_1e21_V_per_m2": 0.14, "asymmetry": 0.0, "Vzz_axis": "along c", "isotope": "63Cu", "quadrupole_coupling_size_MHz": 0.757, "highest_NQR_line_MHz": 0.378}, "Cu2": {"Vzz_1e21_V_per_m2": -0.91, "asymmetry": 0.0, "Vzz_axis": "along c (towards a neighbouring Ge)", "isotope": "63Cu", "quadrupole_coupling_size_MHz": 4.85, "highest_NQR_line_MHz": 2.42}, "Ge1": {"Vzz_1e21_V_per_m2": -11.5, "asymmetry": 0.0, "isotope": "73Ge", "quadrupole_coupling_size_MHz": 54.3, "highest_NQR_line_MHz": 9.05}, "Ge2": {"Vzz_1e21_V_per_m2": 2.27, "asymmetry": 0.0, "isotope": "73Ge", "quadrupole_coupling_size_MHz": 10.8, "highest_NQR_line_MHz": 1.79}}}, "ground_state": {"method": "r²SCAN", "program": "dft", "energy_above_hull_meV_per_atom": 45, "magnetic_order": "none"}, "notes_on_the_results": {"notes": ["At Cu1, a coarser mesh of k-points changes the gradient by 16%.", "At Cu2, a coarser mesh of k-points changes the gradient by 8%.", "By Löwdin's projections, Cu1's d orbitals hold 9.69 electrons, and dxy + dx²−y² − (dxz + dyz)/2 − dz² is 0.00, with z along the axis of Vzz; Cu2's d orbitals hold 9.68 electrons, and dxy + dx²−y² − (dxz + dyz)/2 − dz² is −0.01, with z along the axis of Vzz. These counts move charge from anions to cations, so they compare only between sites with like neighbours, and to about 0.03 electron. A positive imbalance makes Vzz more positive, but uneven p orbitals, which aren't counted, often outweigh it.", "At Sr, Ge1 and Ge2, a coarser mesh of k-points may change the gradient by up to a quarter, or by 0.04 × 10²¹ V/m² where it is small.", "The remaining notes are on the crystal's structure and ground state.", "The crystal lies 45 meV per atom above another structure of this formula, one from the Materials Project in space group I4/mmm."]}, "run_times": {"this_property": ["r²SCAN single point with electric field gradients (10 atoms, 2,250 k-points): 35 s on 16 vCPUs (Intel Xeon).", "r²SCAN single point with electric field gradients (10 atoms, 968 k-points): 59 s on 4 vCPUs (Intel Xeon).", "r²SCAN single point (10 atoms, 486 k-points): 52 s on 4 vCPUs (Intel Xeon).", "Together these used 17 vCPU-minutes."]}}